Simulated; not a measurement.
{"formula": "LiClO4·3H2O", "space_group": "P6_3mc", "property": "surface energy and band edges", "of": {"face": "(1 0 -1 0)", "termination": "half a plane of Li, with 2 H at 0.43 Å beneath it as cut"}, "method": {"name": "r²SCAN+rVV10 on a slab, with HSE06 for the band edges that are marked so", "program": "dft", "known_error": "In our tests on ten faces, ionisation energies were on average 0.4 eV off in HSE06 and 0.8 in r²SCAN, and up to 1.1 and 1.7 too low (MgO), and seven faces' affinities 0.3 and 0.4 eV off on average, and up to 0.9 and 1.2; the surface energy is untested."}, "notes": ["Layers, chains or molecules can stay where the learned potential left them, with forces under the limit, so the outer atoms' moves are unsure.", "The cut leaves half of one plane on each side, and a face that ends in a whole plane can have very different values.", "The slab is bare and stoichiometric. A learned potential (PET-OMat) chose its cut and starting positions, from which r²SCAN+rVV10 relaxed it, with its middle held. A reconstruction may have been missed.", "The remaining notes are on the crystal's structure and ground state.", "The gap in r²SCAN+rVV10 is typically 20 to 30% too narrow, by our tests."], "caution": "Some of these results are doubtful; see the notes after them.", "structure": {"cell": {"a": 7.566, "c": 5.254}, "sites": [["Li", "2a", 0, 0, 0], ["H", "12d", 0.0653, 0.3345, 0.2561], ["Cl", "2b", "1/3", "2/3", 0.7268], ["O", "2b", "1/3", "2/3", 0.4525], ["O", "6c", 0.1227, 0.8773, 0.2499], ["O", "6c", 0.4375, 0.5625, 0.8218]], "relaxed_in": "r²SCAN+rVV10", "starting_structure": "a measured one from the Crystallography Open Database", "slab": {"atoms": 90, "thickness_A": 19.7, "surface_cell": {"a": 5.25, "b": 7.57, "gamma": 90.0}}}, "values": {"surface_energy_J_per_m2": 0.38, "ionisation_energy_eV": 7.88, "electron_affinity_eV": 1.53, "ionisation_energy_hse06_eV": 8.8, "electron_affinity_hse06_eV": 1.05, "gap_at_face_eV": 6.35, "tensile_surface_stress_averaged_over_directions_N_per_m": 0.0, "outer_atoms_move_out_from_slab_middle_A": {"Li": -1.43}}, "ground_state": {"method": "r²SCAN+rVV10", "program": "dft", "energy_above_hull_meV_per_atom": 9, "magnetic_order": "none"}, "notes_on_the_results": {"notes": ["Those differ slightly, which adds to the error of any difference between the runs, and can by itself fail a check.", "Relaxing moves H atoms by up to 1.7 Å, so the values are of a face that has rearranged, and may no longer end as it was cut.", "The gap is wider than any in our tests, so the band edges may be off by more than in those.", "The cut breaks 15.1 Li–O (2.08 Å) bonds per nm², besides 10.1 H···O (1.98 Å) hydrogen bonds, for the two new faces together.", "Another cut of this face gives 0.24 J/m².", "The remaining notes are on the crystal's structure and ground state.", "Its volume ends 7% smaller than in the measured structure from which it began. The calculation leaves out thermal and zero-point expansion."]}, "run_times": {"this_property": ["The learned potential PET-OMat, first guess at the structure, which DFT may not use (30 atoms): 11 s on 4 vCPUs (AMD EPYC).", "The learned potential PET-OMat, screening and relaxations of candidate slabs, 6 runs: from 3.1 min (at most 128 atoms, 1 face) to 9.7 min (at most 200 atoms, 5 faces) on 16 vCPUs (AMD EPYC), summing to 35 min.", "r²SCAN+rVV10 relaxation in a fixed cell, 6 runs (cell with vacuum): from 25 s (60 atoms, 12 k-points, 7 steps) to 69 s (90 atoms, 8 k-points, 13 steps) on 16 vCPUs (Intel Xeon), summing to 4.6 min.", "r²SCAN+rVV10 single point, 15 runs: from 14 s (90 atoms, 3 k-points, cell with vacuum) to 4.5 min (150 atoms, 64 k-points, cell with vacuum) on 16 vCPUs, summing to 16 min.", "r²SCAN+rVV10 single point, 7 runs: from 12 s (30 atoms, 45 k-points) to 36 s (60 atoms, 6 k-points, cell with vacuum) on 4 vCPUs (Intel Xeon), summing to 3.3 min.", "r²SCAN+rVV10 single point with band energies, 3 runs (cell with vacuum): from 42 s (90 atoms, 12 k-points, bands at 22 k-points) to 88 s (150 atoms, 8 k-points, bands at 18 k-points) on 16 vCPUs, summing to 3.4 min.", "r²SCAN+rVV10 single point with band energies (30 atoms, 36 k-points, bands at 1 k-point): 14 s on 4 vCPUs (Intel Xeon).", "HSE06 single point, 4 runs: from 11 s (30 atoms, 36 k-points) to 68 s (90 atoms, 3 k-points, cell with vacuum) on 16 vCPUs, summing to 2.6 min.", "r²SCAN+rVV10 single point, 2 runs (150 atoms, cell with vacuum): 5.4 min (9 k-points) and 21 min (64 k-points) on 16 vCPUs (Intel Xeon).", "Together these used 24 vCPU-hours.", "These runs were for 8 cuts of its faces together."]}}